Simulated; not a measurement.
{"material": "Nb(110) on ZrO₂(001) (tetragonal zirconia structure)", "family": "metal films on oxides and halides", "design": {"metal": "Nb(110)", "substrate": "t-ZrO2(001)"}, "interface": "Nb(110) on ZrO₂(001) (tetragonal zirconia structure)", "metal_structure": "bcc", "model": "A clean film on a clean face, at 0 K. It is strained to a common cell with at least six of its atoms to a layer, and never to a smaller one or a multiple of that, even where the two lattices match, so it usually meets the face at many different sites. The work of adhesion is the work to part them, or twice the metal's surface energy if that is less. The contact angle follows from it by the Young–Dupré equation.", "method": "r²SCAN+rVV10 with PAW at 450 eV, in the DFT code. The learned potential PET-MAD searched for the face's reconstruction and the film's placing, and DFT relaxed the lowest that it found, with the ceramic's lower half held and the film's outer layers rigid. There is no dipole correction. Each material's crystal and surface energy, and an insulator's band edges, were calculated once beforehand, and aren't among this design's timed runs.", "check_against_measurements": {"summary": "The work of adhesion was compared with published wetting, mostly read at second hand (Harding 1970, Ogino 1973, Li 1992, Gladkikh 2015, and others). Nearly all is of liquid drops, whose works were divided by 0.78, the median ratio of the liquids' measured tensions to the calculated surface energies. On 46 pairs, changes were 0.73 J/m² off, against 0.84 for predicting none, but changes of substrate alone were no better than predicting none, and Fe, Co and Ni on silica came out about 1 J/m² too low. So the least change is supported only for a change of metal. A single contact angle, fitted to all pairs, does better, at 0.60. Pairs that reacted in the laboratory were left out, though some are allowed here, such as Ti on MgO. The angle was not scored, and the height and the barrier are unchecked. Three pairs that were found later, on Y₂O₃ and BaTiO₃, were missed by 0.4 to 0.6 J/m², and leave those figures nearly as they are. Only 16 of the listed crystals were compared, so the rest are unchecked, as are films of Sb, Bi and compounds.", "properties": {"work of adhesion": {"bar": "missed, with an error in a change of 0.73 J/m² where at most 0.45 was allowed, and 73% of signs right where 80% were needed", "least_change_taken_as_resolved": "0.8 J/m²"}}, "failed": {"a work of adhesion's change between two substrates": "an error in a change of 0.68 J/m², against a bar of 0.45 and 0.60 for predicting no change"}}, "work_of_adhesion_J_per_m2": 2.57, "work_to_part_J_per_m2": 2.57, "work_to_part_before_sides_relax_J_per_m2": 4.06, "work_to_part_by_PET_MAD_J_per_m2": 2.07, "given_back_as_sides_relax_J_per_m2": {"film": 0.16, "ceramic": 1.33}, "contact_angle_degrees": 88, "metal_surface_energy_J_per_m2": 2.48, "ceramic_surface_energy_mean_of_both_faces_J_per_m2": 1.67, "first_layer_above_highest_ceramic_atom_angstrom": 1.4, "first_layer_to_nearest_ceramic_atom": {"Nb–O": {"least_angstrom": 2.14, "mean_angstrom": 2.21, "film_atoms": 10, "film_atoms_near_the_least": 10, "near_means_within_angstrom": 0.35}, "Nb–Zr": {"least_angstrom": 2.79, "mean_angstrom": 3.06, "film_atoms": 10, "film_atoms_near_the_least": 6, "near_means_within_angstrom": 0.35}}, "in_the_top_angstrom_of_a_cell_of_the_bare_face": "1 O and 1 Zr", "area_angstrom2": 77.5, "film_principal_strains": [0.0345, -0.0247], "angle_as_laid_between_film_shortest_in_plane_bond_and_face_shortest_repeat_degrees": 7.1, "k_mesh": [3, 3, 1], "electron_barrier_with_HSE06_edges_eV": 1.14, "ceramic_HSE06_gap_on_its_mesh_eV": 5.71, "barrier_range_over_the_middle_atoms_eV": 0.34, "barrier_definition": "The bulk's HSE06 conduction edge, lined up on the electrostatic potential at the slab's middle atoms, less the slab's r²SCAN+rVV10 Fermi level. The range is the span of those atoms' line-ups. That span is between single sites of a thin, relaxed slab, and isn't the mean's error. In 173 test designs the innermost atoms alone moved the mean by at most about 0.25 eV.", "bulk_HSE06_and_r2SCAN_edges_seconds_on_16_CPUs": 43, "structure_relaxed_by_PET_MAD": {"cell_angstrom": [[3.593, 7.187, 0.0], [-7.187, 7.187, 0.0], [0.0, 0.0, 29.491]], "elements": ["O", "O", "O", "O", "O", "O", "Zr", "Zr", "Zr", "Zr", "Zr", "Zr", "O", "O", "O", "O", "O", "O", "O", "O", "O", "O", "O", "O", "Zr", "Zr", "Zr", "Zr", "Zr", "Zr", "O", "O", "O", "O", "O", "O", "O", "O", "O", "O", "O", "O", "Zr", "Zr", "Zr", "Zr", "Zr", "Zr", "O", "O", "O", "O", "O", "O", "O", "O", "O", "O", "O", "O", "Zr", "Zr", "Zr", "Zr", "Zr", "Zr", "O", "O", "O", "O", "O", "O", "Nb", "Nb", "Nb", "Nb", "Nb", "Nb", "Nb", "Nb", "Nb", "Nb", "Nb", "Nb", "Nb", "Nb", "Nb", "Nb", "Nb", "Nb", "Nb", "Nb", "Nb", "Nb", "Nb", "Nb", "Nb", "Nb", "Nb", "Nb", "Nb", "Nb", "Nb", "Nb", "Nb", "Nb", "Nb", "Nb", "Nb", "Nb", "Nb", "Nb"], "positions_angstrom": [[-1.832, 3.592, 5.5], [-1.832, 7.185, 5.5], [-1.832, 10.779, 5.5], [-5.426, 7.185, 5.5], [1.761, 3.592, 5.5], [1.761, 7.185, 5.5], [-0.037, 10.779, 6.444], [-3.631, 7.185, 6.444], [-3.631, 10.779, 6.444], [3.556, 7.185, 6.444], [-0.037, 3.592, 6.444], [-0.037, 7.185, 6.444], [-3.624, 5.389, 7.387], [-3.624, 8.982, 7.387], [-3.624, 12.576, 7.387], [-0.031, 1.795, 7.387], [-0.031, 5.389, 7.387], [-0.031, 8.982, 7.387], [-1.818, 3.592, 8.101], [-1.818, 7.186, 8.101], [-1.818, 10.779, 8.101], [-5.412, 7.186, 8.101], [1.775, 3.592, 8.101], [1.775, 7.186, 8.101], [-1.796, 5.389, 9.085], [-1.796, 8.983, 9.085], [-5.389, 5.389, 9.085], [-5.389, 8.983, 9.085], [1.798, 5.389, 9.085], [-1.796, 1.796, 9.085], [-3.594, 5.39, 10.118], [-3.594, 8.984, 10.118], [-3.594, 12.577, 10.118], [0.0, 1.797, 10.118], [-0.0, 5.39, 10.118], [0.0, 8.984, 10.118], [-1.787, 3.595, 10.714], [-1.782, 7.171, 10.747], [-1.786, 10.8, 10.779], [-5.388, 7.193, 10.706], [1.787, 3.59, 10.685], [1.808, 7.178, 10.707], [0.015, 10.767, 11.745], [-3.601, 7.222, 11.693], [-3.624, 10.758, 11.667], [-3.591, 14.332, 11.68], [-0.007, 3.555, 11.673], [0.01, 7.131, 11.716], [-3.495, 5.451, 12.771], [-3.268, 9.02, 12.663], [-3.444, 12.552, 12.764], [-0.032, 1.762, 12.791], [0.03, 5.296, 12.785], [0.107, 8.915, 12.76], [-1.836, 3.544, 13.288], [-1.616, 7.172, 13.409], [-1.431, 10.798, 13.502], [-5.292, 7.285, 13.295], [1.892, 3.511, 13.27], [1.866, 7.067, 13.263], [-1.731, 5.334, 14.194], [-1.803, 8.99, 14.28], [-1.731, 12.67, 14.286], [-5.625, 9.006, 14.394], [1.954, 5.296, 14.297], [1.827, 8.872, 14.206], [-3.475, 5.82, 15.492], [-3.711, 8.787, 15.209], [-3.438, 11.783, 15.2], [-0.274, 2.744, 15.438], [0.041, 5.738, 15.485], [0.218, 8.748, 15.563], [-1.201, 8.876, 17.164], [-1.648, 5.872, 16.982], [-2.021, 2.892, 16.952], [1.094, 7.082, 16.888], [-3.797, 10.267, 16.801], [-4.176, 7.429, 16.865], [-4.374, 4.553, 17.065], [0.733, 4.14, 16.895], [-6.813, 8.502, 17.034], [-3.512, 13.024, 16.957], [0.116, 9.405, 19.336], [-0.23, 6.509, 19.294], [-0.588, 3.638, 19.285], [-0.978, 0.752, 19.324], [-2.452, 10.884, 19.322], [-2.816, 7.995, 19.301], [-3.125, 5.1, 19.313], [-4.926, 12.256, 19.284], [-5.266, 9.404, 19.282], [-5.646, 6.548, 19.325], [-1.345, 8.683, 21.66], [-1.704, 5.808, 21.66], [-2.064, 2.933, 21.66], [1.171, 7.245, 21.66], [-3.86, 10.12, 21.66], [-4.22, 7.245, 21.66], [-4.579, 4.37, 21.66], [0.811, 4.37, 21.66], [-6.735, 8.683, 21.66], [-3.501, 12.995, 21.66], [0.092, 9.402, 23.991], [-0.267, 6.527, 23.991], [-0.626, 3.652, 23.991], [-0.986, 0.777, 23.991], [-2.423, 10.839, 23.991], [-2.782, 7.964, 23.991], [-3.142, 5.089, 23.991], [-4.938, 12.276, 23.991], [-5.298, 9.402, 23.991], [-5.657, 6.527, 23.991]]}, "structure_relaxed_by_DFT": {"cell_angstrom": [[3.593, 7.187, 0.0], [-7.187, 7.187, 0.0], [0.0, 0.0, 29.491]], "elements": ["O", "O", "O", "O", "O", "O", "Zr", "Zr", "Zr", "Zr", "Zr", "Zr", "O", "O", "O", "O", "O", "O", "O", "O", "O", "O", "O", "O", "Zr", "Zr", "Zr", "Zr", "Zr", "Zr", "O", "O", "O", "O", "O", "O", "O", "O", "O", "O", "O", "O", "Zr", "Zr", "Zr", "Zr", "Zr", "Zr", "O", "O", "O", "O", "O", "O", "O", "O", "O", "O", "O", "O", "Zr", "Zr", "Zr", "Zr", "Zr", "Zr", "O", "O", "O", "O", "O", "O", "Nb", "Nb", "Nb", "Nb", "Nb", "Nb", "Nb", "Nb", "Nb", "Nb", "Nb", "Nb", "Nb", "Nb", "Nb", "Nb", "Nb", "Nb", "Nb", "Nb", "Nb", "Nb", "Nb", "Nb", "Nb", "Nb", "Nb", "Nb", "Nb", "Nb", "Nb", "Nb", "Nb", "Nb", "Nb", "Nb", "Nb", "Nb", "Nb", "Nb"], "positions_angstrom": [[-1.832, 3.592, 5.5], [-1.832, 7.185, 5.5], [-1.832, 10.779, 5.5], [-5.426, 7.185, 5.5], [1.761, 3.592, 5.5], [1.761, 7.185, 5.5], [-0.037, 10.779, 6.444], [-3.631, 7.185, 6.444], [-3.631, 10.779, 6.444], [3.556, 7.185, 6.444], [-0.037, 3.592, 6.444], [-0.037, 7.185, 6.444], [-3.624, 5.389, 7.387], [-3.624, 8.982, 7.387], [-3.624, 12.576, 7.387], [-0.031, 1.795, 7.387], [-0.031, 5.389, 7.387], [-0.031, 8.982, 7.387], [-1.818, 3.592, 8.101], [-1.818, 7.186, 8.101], [-1.818, 10.779, 8.101], [-5.412, 7.186, 8.101], [1.775, 3.592, 8.101], [1.775, 7.186, 8.101], [-1.796, 5.389, 9.085], [-1.796, 8.983, 9.085], [-5.389, 5.389, 9.085], [-5.389, 8.983, 9.085], [1.798, 5.389, 9.085], [-1.796, 1.796, 9.085], [-3.594, 5.39, 10.118], [-3.594, 8.984, 10.118], [-3.594, 12.577, 10.118], [0.0, 1.797, 10.118], [0.0, 5.39, 10.118], [0.0, 8.984, 10.118], [-1.786, 3.589, 10.676], [-1.787, 7.175, 10.709], [-1.79, 10.791, 10.718], [-5.379, 7.19, 10.688], [1.797, 3.587, 10.667], [1.806, 7.176, 10.677], [0.008, 10.775, 11.734], [-3.59, 7.227, 11.728], [-3.608, 10.775, 11.692], [-3.587, 14.338, 11.685], [-0.004, 3.569, 11.685], [0.003, 7.142, 11.724], [-3.506, 5.429, 12.748], [-3.349, 9.029, 12.669], [-3.472, 12.571, 12.733], [-0.015, 1.76, 12.757], [-0.004, 5.318, 12.748], [0.078, 8.935, 12.742], [-1.831, 3.543, 13.247], [-1.673, 7.176, 13.364], [-1.528, 10.802, 13.398], [-5.289, 7.264, 13.29], [1.848, 3.551, 13.234], [1.827, 7.082, 13.229], [-1.758, 5.325, 14.192], [-1.773, 8.99, 14.273], [-1.726, 12.644, 14.284], [-5.582, 9.027, 14.345], [1.928, 5.322, 14.294], [1.841, 8.883, 14.179], [-3.503, 5.859, 15.454], [-3.686, 8.8, 15.173], [-3.475, 11.826, 15.15], [-0.267, 2.736, 15.394], [0.041, 5.733, 15.436], [0.256, 8.71, 15.518], [-1.163, 8.879, 17.117], [-1.673, 5.896, 16.922], [-2.014, 2.9, 16.892], [1.098, 7.077, 16.846], [-3.827, 10.279, 16.778], [-4.17, 7.456, 16.837], [-4.393, 4.566, 17.034], [0.714, 4.154, 16.847], [-6.768, 8.512, 16.973], [-3.554, 13.035, 16.922], [0.118, 9.429, 19.261], [-0.245, 6.521, 19.225], [-0.622, 3.649, 19.207], [-0.981, 0.757, 19.222], [-2.448, 10.888, 19.221], [-2.808, 8.016, 19.221], [-3.131, 5.129, 19.231], [-4.944, 12.273, 19.227], [-5.277, 9.417, 19.213], [-5.661, 6.552, 19.241], [-1.346, 8.696, 21.53], [-1.705, 5.821, 21.53], [-2.064, 2.946, 21.53], [1.17, 7.259, 21.53], [-3.861, 10.134, 21.53], [-4.22, 7.259, 21.53], [-4.58, 4.384, 21.53], [0.81, 4.384, 21.53], [-6.736, 8.696, 21.53], [-3.502, 13.008, 21.53], [0.092, 9.415, 23.861], [-0.268, 6.54, 23.861], [-0.627, 3.665, 23.861], [-0.986, 0.79, 23.861], [-2.424, 10.852, 23.861], [-2.783, 7.978, 23.861], [-3.142, 5.103, 23.861], [-4.939, 12.29, 23.861], [-5.298, 9.415, 23.861], [-5.658, 6.54, 23.861]]}, "run_times": ["search of a film's placings with PET-MAD (112 atoms): 122 s on 16 vCPUs (AMD EPYC).", "r²SCAN+rVV10 relaxation of a slab, 5 runs (40 to 112 atoms): 40 to 495 s each on 16 vCPUs (AMD EPYC, Intel Xeon).", "r²SCAN+rVV10 levels of a slab (112 atoms): 67 s on 16 vCPUs (Intel Xeon)."]}